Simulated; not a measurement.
{"property": "capture of carriers at a defect's level", "host": "silicon", "formula": "Si", "space_group": "Fd-3m", "defect": "Sb on a site of Si next to an interstitial Cl", "symbol": "Sb_Si–Cl_i", "level": "(+1/0)", "method": "Every value is calculated by DFT, and not measured, in our plane-wave PAW DFT code. Each is under its method's name: the screened hybrid HSE06; DD-r²SCAN, which is r²SCAN with a share of 1/ε∞ = 0.089 of unscreened exact exchange; the middle-range hybrid HISS; or plain r²SCAN, whose gap is too narrow. The cell has 216 sites, on r²SCAN's lattice, with a shifted 2×2×2 k-mesh and smooth cutoffs centred on 390 eV (HSE06 and HISS) and 360 eV (DD-r²SCAN and r²SCAN). Each charge's start came from a search of many sites, shapes and spins in r²SCAN and HSE06, on an earlier build. HSE06 relaxed those starts. To find two states that a downhill path joins, one charge's structure is then given the other charge and relaxed. Each method relaxed both states at those spins, and followed each along the line through the minima, with closed shells kept unpolarised. Lower electronic states were searched for at both minima's structures, and not at the other points. The points take a looser SCF tolerance than the default, which moved a test's energy by under 0.2 meV. Where the carrier leaves its orbital on the defect, the difference of the two curves is extended as a straight line. Levels have Kumagai and Oba's correction (Phys. Rev. B 89, 195205), and count from that method's own band edges. Cross-sections follow Alkauskas, Yan and Van de Walle (Phys. Rev. B 90, 075202), on each method's anharmonic curves. All take HSE06's electron–phonon coupling with the bands within 26 meV of the edge, uncorrected for the cell's charge, and a point charge's Sommerfeld factor at HSE06's harmonic mean mass. That analysis is by our own code. There is no spin–orbit coupling, dispersion term, vibrational entropy or narrowing of the gap by vibrations.", "lab_check": {"result": "This kind missed most of the marks that were set before it was compared with measurements. Only its levels passed. The figures are HSE06's, mostly for Si, Ge and GaN, and no gate oxide or silicon nitride was checked.", "levels": "Passed in HSE06 and DD-r²SCAN, and missed in the other two. 55 of 57 were found, and missed by 0.13 eV on average (10% of the gap), and by up to 0.67. DD-r²SCAN's missed by 0.13, HISS's by 0.18 and r²SCAN's by 0.28. Differences within a host missed by 0.14 eV, which is 90% of their mean size, though those over 0.2 eV had the right sign in 93% of pairs. The only three in oxides (Ga₂O₃ and ZnO) were all about 0.4 eV too shallow (34 to 71% of their depth). HSE06's gaps of GaN and AlN are 8% too narrow, and the other hybrids' 5 to 16% too wide. Oxides' gaps may be further off.", "relaxation_energies": "Missed. 20 were too large by 0.17 eV on average (53% of the measured mean), as an offset and not a factor, and the other hybrids' were larger still. In GaN about 0.07 eV of that comes from how the measured ones are defined. Changes within a host were good to 28%, and those over 0.1 eV had the right sign in 96% of pairs. Ten phonon energies were 37% too low, largely as they leave out the ions beyond the cell.", "light": "Missed. All 16 energies were too low, by 0.45 eV on average (17%; DD-r²SCAN's missed by 12% and HISS's by 11%) and by up to 1.3 in ZnO, though changes over 0.2 eV within a host all had the right sign. Ten widths in GaN were within 11% on average, but their order was unreliable.", "cross_sections": "Missed badly. 30 of 44 got a value. The 16 that release under three times their relaxation energy were off by a median factor of 10, and by up to 10⁵. The other 14 were off by a median factor of about 6,000, and by up to 10¹⁰ or more, nearly all too low, as were all 7 at attractive centres.", "barriers": "Missed. The cross-sections' own had a value for only 11, which missed by 0.02 eV on average, or as much as their size. Of the 16 classical barriers on the curves, 8 were under 0.1 eV, and the rest were 0.12 to 2.3 eV. So a high barrier or a small cross-section here doesn't show that the real capture is slow."}, "known_error": "A random sample, of 69 levels of 25 defects, was repeated in HSE06 in a cell about twice as large, at one k-point. In gaps over 2 eV the levels moved by 0.3% of the gap on average, the relaxation energies by 1.5% of their mean and the barriers by 5% of theirs. In narrower gaps those were 1.3%, 7% and 27%, the last mostly in a few cases. Cross-sections typically moved under twofold, but at worst by over 10⁵ (in Ge). By the later, fuller set of those repeats, about one in nine distances between the minima, and one in seven Huang–Rhys factors, moved by 10% or more. Searching 26 crossings in all coordinates changed their barriers by about 20% of their mean, and lowered 5 by over 0.1 eV. In a small cell, VASP's HSE06 repeated 172 sums of the two relaxation energies to 0.3% of their mean in the wider gaps, and to 0.5% in the narrower. In one more it ended in another electronic state, and was 55% higher. A barrier that rests on an extended curve is rough. Searching 61 defects again, with three times the random moves, found a lower state at 7 of their 183 stable charges (4%).", "definitions": "Q is the mass-weighted distance along the straight line from the higher charge's minimum (x = 0) to the lower's (x = 1). A charge's relaxation energy is its energy at the other's structure above its own minimum. Its phonon energy is from the cell's curvature along Q about that minimum, and its Huang–Rhys factor counts the phonons in its relaxation. A barrier on the curves is the least classical energy at which the two states meet, with the carrier at its band's edge. Tunnelling or a crossing off the line can make a real activation energy far lower, and a repulsive centre's field adds to it. Marcus's is (released − λ)²/4λ, for the mean relaxation energy λ, where the two are within twofold. A capture is inverted if it releases more than the final charge's relaxation energy. Light's energies are vertical ones, between the level and that band's edge. They're given where they lie in the gap and both charges keep the carrier on the defect, and don't show that it glows. A width is at half height, for a Gaussian. It takes one vibration along the line for all those in the cell, and so is narrower than they would give wherever soft and stiff ones both take part. A cross-section is for direct capture by many phonons alone, into one final structure, and is the coefficient over √(3kT/m), with the density-of-states mass. It leaves out capture through excited or hydrogen-like states, other vibrations, Auger capture and light, so a real one can be far larger. The carrier is taken to be in its band, though many oxides trap holes by themselves. A host's atom between the sites, with an empty site beside it, has sometimes just swung aside by about 1 Å, with its bonds whole. A small v is a vacancy.", "notes_with_values_in_HSE06_unless_they_name_another_method": ["Some of these results are doubtful; see the notes after them."], "band_gap_eV": {"HSE06": 1.14, "DD-r²SCAN": 1.15, "HISS": 1.42, "r²SCAN": 0.77}, "level_above_valence_band_eV": {"HSE06": 0.77, "DD-r²SCAN": 0.79, "HISS": 1.06, "r²SCAN": 0.55}, "distance_between_the_minima_u½Å": {"HSE06": 6.79, "DD-r²SCAN": 6.76, "HISS": 6.5, "r²SCAN": 7.05}, "longest_move_of_an_atom_Å": {"HSE06": 0.92, "DD-r²SCAN": 0.91, "HISS": 0.9, "r²SCAN": 0.94}, "states": [{"charge": 1, "net_spin_μB": 1, "structure_in_HSE06": "One Si lies between the sites, with 2 Si at 2.30 to 2.36 Å, 1 Cl at 2.34 Å and 1 Sb at 2.56 Å. One Cl lies between the sites, with 2 Si at 2.12 to 2.34 Å. One Sb lies on a 4-fold site of Si, with 4 Si at 2.52 to 2.56 Å and 1 Cl at 3.23 Å. A 4-fold site of Si is empty, 1.14 Å from the Si, 1.32 Å from the Cl and 2.53 Å from the Sb.", "relaxation_energy_eV": {"HSE06": 0.26, "DD-r²SCAN": 0.28, "HISS": 0.29, "r²SCAN": 0.27}, "phonon_energy_meV": {"HSE06": 14, "DD-r²SCAN": 14, "HISS": 14, "r²SCAN": 14}, "Huang_Rhys_factor": {"HSE06": 19.0, "DD-r²SCAN": 20.0, "HISS": 21.0, "r²SCAN": 19.0}}, {"charge": 0, "net_spin_μB": 0, "structure_in_HSE06": "One Si lies between the sites, with 5 Si at 2.35 to 2.96 Å, 1 Sb at 2.58 Å and 1 Cl at 2.72 Å. One Cl lies between the sites, with 1 Si at 2.07 Å. One Sb lies on a 4-fold site of Si, with 4 Si at 2.54 to 2.58 Å. A 4-fold site of Si is empty, 1.64 Å from the Si, 1.21 Å from the Cl and 2.40 Å from the Sb.", "relaxation_is_a_rough_one_from_an_extended_curve_in": "r²SCAN", "relaxation_energy_eV": {"HSE06": 0.27, "DD-r²SCAN": 0.24, "HISS": 0.28, "r²SCAN": 0.18}, "phonon_energy_meV": {"HSE06": 15, "DD-r²SCAN": 14, "HISS": 15, "r²SCAN": 14}, "Huang_Rhys_factor": {"HSE06": 18.0, "DD-r²SCAN": 17.0, "HISS": 19.0, "r²SCAN": 13.0}}], "electron_capture": {"reaction": "Sb_Si–Cl_i(+1) + e⁻ → Sb_Si–Cl_i(0)", "centre": "attractive", "energy_released_eV": {"HSE06": 0.37, "DD-r²SCAN": 0.36, "HISS": 0.36, "r²SCAN": 0.22}, "barrier_rests_on_an_extended_curve_in": "HSE06, DD-r²SCAN, HISS and r²SCAN", "barrier_on_the_curves_eV": {"HSE06": "0.1 to 0.2, by where the extension begins", "DD-r²SCAN": "0.2 to 0.4, by where the extension begins", "HISS": 0.1, "r²SCAN": 0.06}, "Marcus's_barrier_eV": {"HSE06": 0.01, "DD-r²SCAN": 0.01, "HISS": 0.0, "r²SCAN": 0.0}, "emitted_light_eV": {"HSE06": 0.1, "DD-r²SCAN": 0.11, "HISS": 0.07}, "its_width_at_0_K_eV": {"HSE06": 0.04, "DD-r²SCAN": 0.03, "HISS": 0.04}, "absorbed_light_that_frees_the_carrier_eV": {"HSE06": 0.63, "DD-r²SCAN": 0.63, "HISS": 0.65, "r²SCAN": 0.49}, "doubts_on_the_cross_section": "An attractive centre often captures much faster through its hydrogen-like states. A value over 1.3e-13 cm² passes what s-wave scattering allows at 300 K, so it only shows that the capture is very fast.", "direct_multiphonon_cross_section_at_300_K_cm²": {"HISS": 5.4e-14, "r²SCAN": 2.5e-13}, "in_HSE06": {"coupling_eV_per_u½Å": 0.01, "coupling_taken_at": "Sb_Si–Cl_i(0)", "Sommerfeld_factor_at_300_K": 7.4}}, "hole_capture": {"reaction": "Sb_Si–Cl_i(0) + h⁺ → Sb_Si–Cl_i(+1)", "centre": "neutral", "energy_released_eV": {"HSE06": 0.77, "DD-r²SCAN": 0.79, "HISS": 1.06, "r²SCAN": 0.55}, "barrier_rests_on_an_extended_curve_in": "r²SCAN", "barrier_on_the_curves_eV": {"HSE06": "not found, as the level stops moving", "DD-r²SCAN": "not found, as the level stops moving", "HISS": "not found, as the level stops moving", "r²SCAN": "0.5 to over 2.5, by where the extension begins"}, "Marcus's_barrier_eV": {"HSE06": 0.25, "DD-r²SCAN": 0.27, "HISS": 0.52, "r²SCAN": 0.12}, "emitted_light_eV": {"HSE06": 0.51, "DD-r²SCAN": 0.51, "HISS": 0.77, "r²SCAN": 0.29}, "its_width_at_0_K_eV": {"HSE06": 0.07, "DD-r²SCAN": 0.07, "HISS": 0.08, "r²SCAN": 0.07}, "absorbed_light_that_frees_the_carrier_eV": {"HSE06": 1.04, "DD-r²SCAN": 1.03, "HISS": 1.35}, "no_cross_section": "The curves give none."}, "agreement_between_methods": {"the_level_lies": {"in the gap's upper half": "HSE06, DD-r²SCAN, HISS and r²SCAN"}, "the_electron's_capture_is": {"inverted": "HSE06, DD-r²SCAN, HISS and r²SCAN"}, "the_hole's_capture_is": {"inverted": "HSE06, DD-r²SCAN, HISS and r²SCAN"}, "range_of_λ_among_the_hybrids_as_percent_of_its_mean": 10}, "atoms_in_HSE06": {"orbital_that_takes_the_carrier": "By Löwdin's projections at x = 0.5 and one k-point, which can make like atoms differ, it has 34% on Si1 (mostly p), and 10% on the half of the atoms that is furthest from the defect.", "bonds_and_near_distances_that_change_most_Å_from_+1_to_0": ["Si1–Cl1 2.336 → 2.716", "Si1–Si3 2.298 → 2.355", "Si2–Cl1 2.119 → 2.068", "Si11–Si8 2.300 → 2.332", "Si8–Si2 2.350 → 2.323", "Si12–Si10 2.322 → 2.295"], "columns": "atom | place at x = 0, in Å from the defect's middle | move to x = 1, in Å | moments at x = 0 and 1, in μB", "nearest_atoms": ["Sb1 | 1.09 1.00 1.29 | 0.01 -0.08 -0.13 | 0.07 0.00", "Si1 | -1.10 0.08 0.34 | -0.27 0.32 0.30 | 0.24 0.00", "Cl1 | 0.30 -0.60 -1.40 | -0.47 -0.72 0.32 | 0.02 0.00", "Si2 | 1.49 -2.25 -1.99 | -0.04 0.02 0.01 | 0.02 0.00", "Si3 | -1.78 -1.92 1.24 | -0.06 0.11 0.05 | 0.05 0.00", "Si4 | -1.92 1.12 -1.61 | 0.08 -0.07 0.04 | 0.06 0.00", "Si5 | -0.43 2.45 2.69 | 0.04 -0.07 -0.08 | 0.02 0.00", "Si6 | 2.56 -0.60 2.63 | 0.01 0.01 -0.03 | 0.02 0.00", "Si7 | 2.53 2.32 -0.35 | 0.03 0.03 0.01 | 0.02 0.00", "Si8 | 2.63 -0.55 -3.15 | -0.08 0.07 0.09 | 0.00 0.00", "Si9 | -3.08 -0.47 2.55 | -0.08 0.00 0.09 | 0.04 0.00", "Si10 | -0.26 -3.35 -3.07 | 0.05 -0.04 -0.08 | 0.00 0.00", "Si11 | 3.95 -1.89 -4.47 | -0.07 0.03 0.08 | 0.00 0.00", "Si12 | 1.11 -4.66 -4.41 | 0.02 -0.05 -0.06 | 0.00 0.00"]}, "curves_in_HSE06": {"columns": "x | Q in u½Å | the cell's energy in eV above its own minimum, of Sb_Si–Cl_i(+1) | of Sb_Si–Cl_i(0). Brackets mark a point that the curve leaves out, as one charge's electrons are changing their state there or before it, and a dash one that wasn't obtained.", "points": ["-1.21 | -8.21 | 2.454 | –", "-0.88 | -6.00 | 1.377 | (1.709)", "-0.62 | -4.22 | 0.646 | (0.977)", "-0.33 | -2.21 | 0.152 | (0.469)", "0.00 | 0.00 | 0.000 | 0.266", "0.12 | 0.85 | 0.014 | 0.241", "0.25 | 1.70 | 0.045 | 0.221", "0.38 | 2.55 | 0.080 | 0.194", "0.50 | 3.40 | 0.113 | 0.155", "0.62 | 4.25 | 0.140 | 0.107", "0.75 | 5.09 | 0.167 | 0.056", "0.88 | 5.94 | 0.203 | 0.016", "1.00 | 6.79 | 0.258 | 0.000", "1.32 | 9.00 | 0.562 | 0.157", "1.62 | 10.98 | 1.113 | 0.640", "1.88 | 12.78 | 1.896 | 1.417", "2.16 | 14.67 | (3.065) | 2.618"]}, "repeats": {"HSE06_in_64_sites_at_one_k_point": {"note": "An atom ended 0.6 Å from its start.", "level_above_valence_band_eV": 0.77, "distance_u½Å": 3.05, "relaxation_energies_eV": [0.27, 0.16], "barriers_eV": {"electron": "0.3 to 0.7, by where the extension begins", "hole": "0.5 to over 2.5, by where the extension begins"}}, "HSE06_in_512_sites_at_one_k_point": {"level_above_valence_band_eV": 0.77, "distance_u½Å": 6.03, "relaxation_energies_eV": [0.25, 0.26], "barriers_eV": {"electron": 0.14, "hole": "not found, as the level stops moving"}, "cross_sections_at_300_K_cm²": {"electron": 9.7e-15}}, "hole's_barrier_in_HSE06_by_a_search_in_all_coordinates_eV": "0.66, by extrapolation"}, "host_crystal": {"primitive_cell_Å": ["0.0000 2.7221 -2.7221", "-2.7221 -2.7221 0.0000", "0.0000 2.7221 2.7221"], "supercell_matrix": [[-3, -6, -3], [-3, 0, 3], [-3, 0, -3]], "nearest_image_Å": 16.3, "means_over_directions_in_HSE06": {"optical_permittivity": 11.22, "static_permittivity": 11.2}, "masses_of_one_band_and_valley_in_HSE06": {"electron": {"density_of_states": 0.32, "harmonic_mean": 0.26}, "hole": {"density_of_states": 0.57, "harmonic_mean": 0.22}}}, "notes_on_the_results": {"notes_with_values_in_HSE06_unless_they_name_another_method": ["Sb_Si–Cl_i(+1) is never the lowest charge (a negative U), by at least 0.07 eV: +2 and 0 are equal at 0.63 eV from the valence band's edge.", "This Sb_Si–Cl_i(0) lies 0.20 eV above the lowest that was found at that charge, and so is metastable. The level between the two charges' lowest states is at 0.57 eV from the valence band's edge.", "In the search for starts this pair at +1 lay above its separated parts at every Fermi level, so there it isn't bound, and would last only while they can't move.", "In HSE06, DD-r²SCAN and HISS the level stops moving along the line before it reaches the valence band. An excited state, which an extended curve may follow, or other motions could still take it there, so this doesn't show that holes are captured slowly.", "In HSE06, DD-r²SCAN, HISS and r²SCAN an atom moves by over 0.6 Å, so one straight vibration describes the change only roughly.", "In r²SCAN the range of the hole's barrier includes an extension from a point at which two orbitals seem to mix, which tends to be too high."]}, "run_times": ["HSE06 relaxation and search for lower electronic states in our DFT code, 4 runs (217 atoms): 32 to 57 s each on one H200.", "HSE06 in our DFT code: both charges' relaxations, the points of both curves, and the searches for lower electronic states, 3 runs (65 to 513 atoms): 87 to 1,081 s each on one H200.", "HSE06 relaxation of the perfect supercell, and band edges in the primitive cell, in our DFT code, 3 runs (64 to 512 atoms): 14 to 19 s each on one H200.", "HSE06 electron–phonon couplings with the band edges in our DFT code (217 atoms): 308 s on one H200.", "DD-r²SCAN in our DFT code: both charges' relaxations, the points of both curves, and the searches for lower electronic states (217 atoms): 552 s on one H200.", "DD-r²SCAN relaxation of the perfect supercell, and band edges in the primitive cell, in our DFT code (216 atoms): 19 s on one H200.", "HISS in our DFT code: both charges' relaxations, the points of both curves, and the searches for lower electronic states (217 atoms): 536 s on one H200.", "HISS relaxation of the perfect supercell, and band edges in the primitive cell, in our DFT code (216 atoms): 29 s on one H200.", "r²SCAN in our DFT code: both charges' relaxations, the points of both curves, and the searches for lower electronic states (217 atoms): 2,508 s on 32 vCPUs (AMD EPYC).", "r²SCAN relaxation of the perfect supercell, and band edges in the primitive cell, in our DFT code (216 atoms): 34 s on 32 vCPUs (AMD EPYC).", "HSE06 electron–phonon couplings with the band edges in our DFT code (513 atoms): 1,249 s on one H100.", "HSE06 search for the two states' crossing in all coordinates, in our DFT code, 2 runs (217 atoms): 1,012 to 1,445 s each on one H200."]}